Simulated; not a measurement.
{"material": "P6₃/mmc Ti₂AlC(0001) on Fm-3m HfB₁₂(111)", "family": "joints between two conductors", "design": {"substrate": "HfB12", "film": "Ti2AlC", "fit": 1}, "method": "One abrupt interface between two stoichiometric slabs in vacuum, at 0 K, with the film strained to the substrate. Indices are on the axes of each space group's standard setting. Each crystal was relaxed beforehand in r²SCAN+rVV10 in VASP. The learned potential PET-MAD ranked its faces and endings, and with D3 chose the arrangement, and but for magnetic metals and some other magnets set the film's thinning and inner displacements and each slab's far face, which DFT holds as they are. r²SCAN+rVV10 in our DFT code (PAW, 480 eV, dipole correction) relaxed up to 6 Å on each side of the interface, and the same atoms of each slab alone, for up to three pairs of endings. The values are those of the pair with the highest work of separation less the cost of its two cuts, which is the potential's less what the bare slabs gain in DFT.", "check_against_measurements": {"summary": "The works were compared with published values for 30 pairs. The 6 pairs of solid elements, whose values rest on estimated surface energies, were 0.27 J/m² off (root mean square), but the 24 of a metal on a carbide, nitride or boride, mostly measured as liquid drops and then raised by 28% (the median by which the solid metals' calculated surface energies exceed their liquids' measured surface tensions), were 1.3 J/m² too high on average, and their differences hardly beat predicting none (1.15 against 1.26 J/m²). The work functions of 41 faces, nearly all of elements, were 0.31 eV off, and 0.11 eV too low on average. Works between other compounds, and the distance, are unchecked. About a fifth of the library was added after this comparison: most of its magnets, ordered alloys and semimetals, every crystal of over 24 atoms, and those with Pr, Nd or a noble gas.", "properties": {"work of separation": {"bar": "missed, with an error in a change of 1.18 J/m², against a bar of 0.45 and 1.44 for predicting no change", "least_change_taken_as_resolved": "1.45 J/m²"}, "contact potential": {"bar": "missed, with an error in a change of 0.41 eV, against a bar of 0.30 and 0.82 for predicting no change", "least_change_taken_as_resolved": "0.45 eV"}}}, "warnings": ["Nothing tests how far the two crystals would react in time, or whether this interface could be grown. Other faces, endings or oxygen contents can give very different values."], "substrate": {"formula": "HfB12", "space_group": "Fm-3m", "lattice_lengths_A": [7.364, 7.364, 7.364], "face": "(111)", "cells_in_the_ending": 1, "outer_planes_before_relaxing": "B₆, B₃ at 1.4 Å, Hf at 2.1 Å, B₃ at 2.8 Å", "on_the_relaxed_bare_face": "each element's outermost atom lies at a depth of 0.0 Å for B and 2.4 Å for Hf", "bare_work_function_eV": 6.07}, "film": {"formula": "Ti2AlC", "space_group": "P6_3/mmc", "lattice_lengths_A": [3.052, 3.052, 13.682], "face": "(0001)", "cells_in_the_ending": 1, "outer_planes_before_relaxing": "Ti, C at 1.1 Å, Ti at 2.3 Å", "on_the_relaxed_bare_face": "each element's outermost atom lies at a depth of 0.0 Å for Ti, 1.1 Å for C and 4.6 Å for Al", "note": "The lattice lengths are the unstrained crystal's, and the bare levels the strained film's.", "bare_work_function_eV": 4.79}, "fit": "3 cells of Ti₂AlC(0001) on 1 of HfB₁₂(111), with [01-10] along [10-1], in 23.5 Å² and 63 atoms; the film is strained by −1.5% and −1.5% in the plane and +0.9% along its normal", "values": {"work_of_separation_J_per_m2": 8.44, "shortest_distance_across_A": 2.37, "contact_potential_eV": -1.28}, "standard_errors": {}, "definitions": {"work_of_separation_J_per_m2": "The energy to part the interface into two relaxed slabs, with the film still strained.", "shortest_distance_across_A": "The shortest distance between an atom of the substrate and one of the film.", "contact_potential_eV": "The film's work function less the substrate's, on the bare faces that join."}, "search": ["the learned potential PET-MAD, with D3's dispersion, relaxed 32 placings of 4 pairs of endings, and has a work of separation of 8.82 J/m² for this one", "HfB₁₂ ends, before relaxing and in one cell of its face, in B₆, B₃ at 1.4 Å, Hf at 2.1 Å, B₃ at 2.8 Å", "Ti₂AlC ends, before relaxing and in one cell of its face, in Ti, C at 1.1 Å, Ti at 2.3 Å"], "other_endings": [], "bonding": "shortest distance across 2.37 Å (Ti–B, the film's atom first); contacts within 1.17 times their covalent radii and 0.7 Å of both atoms' shortest: Ti–B 76.7 per nm² at 2.37–2.43 Å", "structure": {"cell_A": [[5.207, 0.0, 0.0], [-2.603, 4.509, 0.0], [0.0, 0.0, 38.4]], "symbols": "B B B Hf B B B B B B B B B B B B Hf B B B B B B B B B B B B Hf B B B B B B B B B Al Ti C Ti Al Ti C Ti Al Ti C Ti Al Ti C Ti Al Ti C Ti Al Ti C Ti", "substrate_atoms": 39, "positions_from_the_learned_potential_A": [[1.8, 1.97, 7.0], [2.61, 0.58, 7.0], [3.4, 1.97, 7.0], [5.2, 0.01, 7.89], [0.87, 2.51, 8.25], [0.0, 4.01, 8.25], [-0.87, 2.51, 8.25], [3.44, 3.01, 9.72], [1.76, 3.01, 9.72], [4.33, 1.48, 9.72], [3.49, 0.03, 9.72], [0.88, 1.48, 9.72], [1.72, 0.02, 9.72], [-0.88, 3.52, 11.17], [0.0, 1.99, 11.16], [0.88, 3.52, 11.17], [2.6, 1.5, 11.84], [-1.72, 4.0, 12.52], [0.0, 1.02, 12.52], [1.72, 4.0, 12.52], [3.44, 0.0, 13.97], [1.77, 0.0, 13.97], [1.72, 2.98, 13.97], [0.88, 1.53, 13.97], [-1.72, 2.98, 13.97], [-0.88, 1.53, 13.97], [4.32, 0.5, 15.4], [2.61, 3.49, 15.4], [0.88, 0.52, 15.4], [0.0, 3.01, 16.11], [3.49, 0.98, 16.77], [2.61, 2.53, 16.77], [1.71, 0.99, 16.77], [0.86, 1.48, 18.29], [4.34, 1.48, 18.25], [1.72, 0.0, 18.25], [3.45, 3.01, 18.29], [3.49, 0.0, 18.29], [1.74, 3.01, 18.25], [0.87, 4.5, 31.4], [2.6, 1.5, 29.15], [4.34, 1.5, 27.98], [0.86, 4.5, 26.82], [2.6, 1.5, 24.56], [0.86, 4.5, 22.29], [-0.86, 1.5, 21.17], [2.6, 1.5, 19.94], [0.87, 1.5, 31.4], [-0.0, 3.0, 29.15], [1.73, 3.0, 27.98], [0.86, 1.5, 26.82], [-0.0, 3.0, 24.56], [0.87, 1.5, 22.29], [1.72, 3.0, 21.17], [-0.0, 3.0, 19.87], [-1.73, 3.0, 31.4], [2.6, 4.5, 29.15], [-0.87, 4.5, 27.98], [3.47, 3.0, 26.82], [2.6, 4.51, 24.56], [3.47, 3.0, 22.29], [-0.87, 4.5, 21.17], [2.6, 4.51, 19.93]], "relaxed_positions_A": [[1.8, 1.97, 7.0], [2.61, 0.58, 7.0], [3.4, 1.97, 7.0], [5.2, 0.01, 7.89], [0.87, 2.51, 8.25], [0.0, 4.01, 8.25], [-0.87, 2.51, 8.25], [3.44, 3.01, 9.72], [1.76, 3.01, 9.72], [4.33, 1.48, 9.72], [3.49, 0.03, 9.72], [0.88, 1.48, 9.72], [1.72, 0.02, 9.72], [-0.88, 3.52, 11.17], [0.0, 1.99, 11.16], [0.88, 3.52, 11.17], [2.6, 1.5, 11.84], [-1.72, 4.0, 12.52], [0.0, 1.02, 12.52], [1.72, 4.0, 12.52], [3.44, 0.0, 13.97], [1.77, 0.0, 13.97], [1.72, 2.98, 13.97], [0.88, 1.53, 13.97], [-1.72, 2.98, 13.97], [-0.88, 1.53, 13.97], [4.31, 0.5, 15.41], [2.61, 3.49, 15.41], [0.88, 0.52, 15.41], [0.01, 3.0, 16.34], [3.49, 0.98, 16.78], [2.61, 2.53, 16.78], [1.71, 1.0, 16.78], [0.87, 1.48, 18.31], [4.35, 1.48, 18.28], [1.72, 0.0, 18.28], [3.46, 3.02, 18.31], [3.5, 0.0, 18.31], [1.76, 3.01, 18.29], [0.88, 4.5, 31.43], [2.61, 1.49, 29.18], [4.34, 1.49, 28.0], [0.87, 4.5, 26.85], [2.61, 1.5, 24.59], [0.87, 4.5, 22.31], [-0.86, 1.51, 21.2], [2.61, 1.5, 19.98], [0.88, 1.49, 31.43], [0.0, 3.0, 29.18], [1.74, 3.0, 28.0], [0.87, 1.49, 26.85], [0.0, 3.0, 24.59], [0.87, 1.49, 22.31], [1.73, 3.0, 21.2], [0.0, 3.0, 19.92], [-1.72, 3.0, 31.43], [2.61, 4.5, 29.18], [-0.86, 4.5, 28.0], [3.48, 3.0, 26.85], [2.61, 4.5, 24.59], [3.47, 3.0, 22.31], [-0.86, 4.5, 21.2], [2.61, 4.5, 19.96]], "largest_force_eV_per_A": 0.039}, "run_times": ["structure search with the learned potential PET-MAD and D3 (63 atoms): 131 s on 16 vCPUs (Intel Xeon).", "r²SCAN+rVV10 relaxation of a slab in our DFT code, 3 runs (24 to 63 atoms): 51 to 290 s each on 16 vCPUs (AMD EPYC, Intel Xeon).", "r²SCAN+rVV10 single point of a slab in our DFT code, 3 runs (24 to 63 atoms): 17 to 69 s each on 16 vCPUs (AMD EPYC, Intel Xeon)."]}